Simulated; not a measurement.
{"material": "Ia-3 Y₂O₃(110) on Fm-3m Pt(110)", "what": "A dielectric film's permittivity, and the inverse capacitance of its ideal interface, calculated in r²SCAN+rVV10", "check_against_measurements": "The interface capacitance from this method failed its check against measurements, so it is only an ideal, abrupt interface's and shouldn't be taken for a real device's. On six measured capacitors it did worse than guessing, being about 60 m²/F too low for two of amorphous Al₂O₃, for which sapphire stood in, and from 7 too low to 9 too high for the others. The permittivities were far better than guessing, but also missed the bars that were set beforehand: the static one through a few crystals with soft modes, and the electronic one narrowly.", "cell": {"method": "Both lattices are from r²SCAN+rVV10 in VASP, and the electrode is strained to fit the film. This is the pair's smallest fit, whose faces needn't be those that would grow. The learned potential PET-MAD, with D3's dispersion, relaxed 32 placings and chose the endings and how the two lie. r²SCAN+rVV10 in our DFT code then relaxed the stack to 0.01 eV/Å, within any symmetry that it nearly had, and with the electrode's last 3 Å held where that potential left it. The DFT runs have no spin. It wasn't searched for unstable modes, and nothing tests whether the two would react.", "film": {"bulk_lattice_lengths_A": [10.585, 10.585, 10.585], "atoms": 140, "thickness_between_outer_atoms_A": 24.7, "plane_at_the_interface_before_relaxing": "4 Y and 6 O"}, "electrode": {"bulk_lattice_lengths_A": [3.935, 3.935, 3.935], "atoms": 56, "thickness_between_outer_atoms_A": 9.1, "plane_at_the_interface_before_relaxing": "8 Pt", "strain_in_the_plane": "−4.9% and −4.9%"}, "shortest_distance_across": "2.03 Å, from the electrode's Pt to the film's O"}, "definitions": "The permittivity is along the film's normal. For a film of thickness t, 1/C per area is t/(ε ε₀) plus this one interface's inverse capacitance, and a capacitor's other interface adds its own. t counts from where the film would begin if all its atoms had the density of its middle, and each Å by which that plane is moved into the film adds 11.29/ε m²/F. A negative value only means that the film acts thinner than t. The added oxide thickness is the same quantity in Å of SiO₂. The electrode's imperfect screening is included. A small part of that, the Fermi level's rise within its bands, was worked out from its levels outside the program. Here t counts from 0.92 Å above the electrode's highest atom. Our DFT code's own output counts t from the input's dielectric_boundary, midway between the two sides, and lacks that small part, so it prints another value.", "with_relaxed_ions": {"method": "r²SCAN+rVV10, on 3×3 k-points with 0.15 eV of Gaussian smearing. A charged sheet over the film draws in 3×10¹² electrons per cm², and the values come from a straight line through the potential's change in the film. The ions relax in its field, at 0 K, with the film free along its normal and in shear but clamped in its plane. Constant forces cancel those that the first relaxation left.", "program": "Our DFT code (PAW, 500 eV)", "known_error": "The permittivity was a median of 4% from measurements at room temperature, on 39 crystals, but four of the five measured above 30 came out 18 to 110% too high. The inverse capacitance failed its check, and in trials on about 40 stacks a thicker film, a tighter relaxation or an electrode's finer k-mesh moved it by up to 0.8 m²/F, but for one that then fell into another structure. Along one direction, this crystal's permittivity was 16% too high in a stack and 16% in the bulk.", "errors_from_the_lines_bend_and_any_leak_alone": {"permittivity": 0.02, "inverse_capacitance_m2_per_F": 0.02}, "static_permittivity": 12.5, "inverse_interface_capacitance_m2_per_F": 0.3, "added_oxide_thickness_A": 0.1}, "with_frozen_ions": {"method": "r²SCAN+rVV10, on 3×3 k-points with 0.15 eV of Gaussian smearing. A charged sheet over the film draws in 3×10¹² electrons per cm², and the values come from a straight line through the potential's change in the film. The ions are frozen.", "program": "Our DFT code (PAW, 500 eV)", "known_error": "The permittivity was 5% too high on average, against 36 measured crystals. This inverse capacitance wasn't compared with measurements. A k-mesh twice as fine moved it by up to 0.3 m²/F on ten electrodes. VASP repeated it within 0.5 on five of the six stacks that had a value in both codes.", "errors_from_the_lines_bend_and_any_leak_alone": {"permittivity": 0.003, "inverse_capacitance_m2_per_F": 0.03}, "electronic_permittivity": 3.78, "inverse_interface_capacitance_m2_per_F": -1.0, "added_oxide_thickness_A": -0.3}, "bulk_crystal": {"method": "The dielectric response of the film's bulk crystal in r²SCAN+rVV10, along the film's normal, at 0 K and in a fixed cell", "program": "our DFT code", "known_error": "Against measurements, the electronic value was 5% too high on average (41 crystals). The static one was a median of 5% off (43), but up to 60% too high where a mode is soft, and over three times too high in rutile.", "pressure_at_this_lattice_GPa": -0.1, "static_permittivity": 12.5, "electronic_permittivity": 3.78}, "structure": {"about": "As relaxed above. The first 140 atoms are the film's.", "cell_in_the_plane_A": [[9.167, 0.0], [-3.056, 8.643]], "symbols": "O Y O O Y Y O O Y O Y O O O Y Y O O O Y O Y O O Y Y O O Y O Y O O O Y Y O O O Y O Y O O Y Y O O Y O Y O O O Y Y O O O Y O Y O O Y Y O O Y O Y O O O Y Y O O O Y O Y O O Y Y O O Y O Y O O O Y Y O O O Y O Y O O Y Y O O Y O Y O O O Y Y O O O Y O Y O O Y Y O O Y O Y O O O Y Y O O O Y Pt Pt Pt Pt Pt Pt Pt Pt Pt Pt Pt Pt Pt Pt Pt Pt Pt Pt Pt Pt Pt Pt Pt Pt Pt Pt Pt Pt Pt Pt Pt Pt Pt Pt Pt Pt Pt Pt Pt Pt Pt Pt Pt Pt Pt Pt Pt Pt Pt Pt Pt Pt Pt Pt Pt Pt", "positions_A": "3.92 8.57 41.56; 7.38 4.53 41.36; -2.29 6.65 41.49; 3.60 1.59 41.33; 4.60 6.54 41.18; 1.56 2.20 41.15; -0.60 2.66 41.28; 2.41 6.28 40.98; 1.83 8.49 41.00; 5.34 4.34 40.94; 7.84 1.02 39.84; 2.20 3.51 39.62; -0.86 5.14 39.55; 0.99 0.90 39.56; -1.70 7.31 39.45; 4.40 2.94 39.54; 0.50 7.70 39.31; 5.15 7.43 39.27; 5.66 1.08 39.31; 1.36 5.58 39.20; 5.38 4.22 37.91; 1.32 2.31 37.78; 8.17 2.13 37.83; 2.60 6.63 37.64; 4.60 0.01 37.56; 7.64 4.32 37.54; 3.53 2.02 37.52; -2.05 6.53 37.33; 4.80 6.35 37.33; 0.75 4.40 37.24; 4.78 3.10 35.97; 0.49 7.57 35.86; 1.00 1.26 35.85; 5.64 0.95 35.78; 7.84 1.36 35.72; 1.74 5.69 35.69; 5.13 7.79 35.61; 6.97 3.52 35.54; 3.93 5.13 35.54; -1.72 7.70 35.45; 0.87 4.32 34.15; 4.39 0.15 34.07; 3.78 2.40 34.07; 6.85 6.16 33.91; 1.53 2.16 33.82; 4.59 6.48 33.83; 2.34 6.81 33.74; 8.44 1.93 33.60; -1.32 4.18 33.58; 2.20 0.01 33.51; 1.73 5.26 32.20; 5.26 7.84 32.12; 5.26 0.81 32.11; 4.06 5.18 32.04; 4.39 2.96 31.96; -1.72 7.28 31.96; 6.59 3.38 31.88; 2.07 3.06 31.80; -0.47 5.40 31.79; 7.45 1.22 31.72; -0.72 8.56 30.41; 4.39 6.62 30.33; 2.07 6.44 30.32; -0.47 2.30 30.17; -1.52 4.32 30.09; 4.59 0.00 30.09; 6.59 6.34 30.00; 4.06 2.21 29.85; 1.73 2.02 29.85; 6.85 0.09 29.77; -1.32 7.42 28.46; 6.59 3.24 28.38; 4.06 5.59 28.37; -0.47 5.26 28.30; 1.73 5.68 28.22; 7.84 1.36 28.22; 2.07 3.47 28.14; 0.87 7.84 28.06; 0.87 0.81 28.05; 4.39 3.38 27.98; 3.92 8.64 26.67; 7.45 4.46 26.59; -2.32 6.72 26.58; 3.79 1.84 26.43; 4.59 6.48 26.35; 1.54 2.16 26.35; -0.72 2.48 26.27; 2.34 6.25 26.11; 1.73 8.50 26.10; 5.26 4.33 26.03; 7.84 0.94 24.72; 2.20 3.52 24.64; -0.85 5.13 24.63; 1.00 0.86 24.56; -1.72 7.28 24.48; 4.40 2.96 24.48; 0.48 7.71 24.39; 5.12 7.38 24.32; 5.65 1.08 24.31; 1.34 5.55 24.23; 5.39 4.23 22.93; 1.34 2.30 22.86; 8.18 2.12 22.85; 2.59 6.63 22.69; 4.59 0.00 22.60; -1.52 4.32 22.61; 3.54 2.02 22.52; -2.05 6.53 22.37; 4.79 6.34 22.36; 0.73 4.41 22.28; 4.79 3.10 20.98; 0.49 7.57 20.88; 1.01 1.26 20.90; 5.65 0.93 20.81; 7.84 1.35 20.76; 1.73 5.69 20.73; 5.12 7.78 20.65; 6.97 3.52 20.59; 3.92 5.12 20.58; -1.72 7.71 20.50; 0.86 4.35 19.16; 4.42 0.13 19.07; 3.81 2.37 19.10; 6.87 6.20 18.94; 1.54 2.17 18.89; 4.58 6.45 18.84; 2.34 6.80 18.79; 8.46 1.94 18.68; -1.34 4.19 18.62; 2.22 0.03 18.53; 1.68 5.31 17.24; 5.29 7.84 17.25; 5.36 0.83 17.14; 4.01 5.07 17.21; 4.38 2.93 16.99; -1.68 7.35 17.04; 6.61 3.32 17.00; 2.06 3.10 16.95; -0.52 5.45 16.93; 7.53 1.19 16.84; 0.66 7.48 6.00; 2.95 7.48 7.41; 5.24 1.00 8.97; 2.96 7.49 10.48; 5.27 0.99 12.08; 3.02 7.44 13.53; 5.20 0.96 14.98; 5.25 7.48 6.00; -1.63 7.48 7.41; 0.66 1.00 8.97; -1.63 7.48 10.48; 0.65 1.01 11.94; -1.66 7.51 13.50; 0.67 0.99 14.89; -0.87 5.32 6.00; 1.43 5.32 7.41; 0.66 7.49 8.97; 1.43 5.31 10.49; 0.68 7.47 11.95; 1.48 5.32 13.51; 0.68 7.48 14.85; 2.19 3.16 6.00; 4.48 3.16 7.41; 3.72 5.33 8.97; 4.49 3.15 10.50; 3.73 5.31 11.98; 4.45 3.20 13.56; 3.64 5.43 15.14; 3.72 5.32 6.00; 6.01 5.32 7.41; 5.24 7.49 8.97; 6.02 5.32 10.49; 5.24 7.50 12.00; 5.92 5.40 13.54; 5.31 7.42 15.14; 6.77 3.16 6.00; -0.10 3.16 7.41; -0.87 5.33 8.97; -0.12 3.18 10.51; -0.87 5.33 12.08; -0.10 3.14 13.49; -0.84 5.34 14.87; 0.66 1.00 6.00; 2.95 1.00 7.41; 2.19 3.16 8.97; 2.97 1.00 10.49; 2.20 3.15 12.05; 2.95 0.99 13.49; 2.15 3.14 14.93; 5.25 1.00 6.00; 7.54 1.00 7.41; 6.77 3.16 8.97; 7.52 1.02 10.48; 6.74 3.19 12.08; 7.55 0.97 13.55; 6.76 3.22 14.89"}, "run_times": ["structure search with the learned potential PET-MAD and D3 (196 atoms): 303 s on 16 vCPUs (AMD EPYC).", "r²SCAN+rVV10 relaxation of the stack in our DFT code (196 atoms): 559 s on 32 vCPUs (AMD EPYC).", "r²SCAN+rVV10 gating of the stack with frozen ions in our DFT code (196 atoms): 925 s on 32 vCPUs (AMD EPYC).", "r²SCAN+rVV10 gating of the stack with relaxed ions in our DFT code (196 atoms): 2,363 s on 60 vCPUs (Intel Xeon).", "r²SCAN+rVV10 dielectric response of the bulk crystal in our DFT code (40 atoms): 96 s on 32 vCPUs (AMD EPYC)."]}